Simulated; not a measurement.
{"molecule": "Mn(CF3)(CO)5", "what": "The cross section and rate for the ionisation of pentacarbonyl(trifluoromethyl)manganese by electrons, with its polarisability, in the gas", "formula": "C6F3MnO5", "ligands": {"CF3": "trifluoromethyl", "CO": "carbonyl"}, "about": "Each species is calculated as one molecule in vacuum, in its lowest form found. Molecules are chosen to fill series, and some have never been made.", "series": ["The ions of Mn(CO)5X, in the gas"], "method": {"structure": "The lowest form found of the neutral, a singlet, from starts that the learned potential OrbMol-v2 proposed. It was relaxed in ωB97X-D3(BJ), in PySCF.", "cross_section": "The binary-encounter-Bethe (BEB) model of Kim and Rudd (Phys. Rev. A 50, 3954), a formula with no fitted constant, on the binding and kinetic energies of Hartree–Fock orbitals from PySCF 2.15.1. Those are in def2-TZVP. The level with the largest share (89%) of the orbital that ωB97X-D3(BJ)'s ion lacks is moved to ωB97M-V's vertical ionisation energy, as is any that lies above that, and the others keep Hartree–Fock's energies, which are often too deep. The rates depend strongly on those levels, so they're rougher than the peak. It's the total over all the ions that a collision gives, but leaves out excitation followed by autoionisation. Orbitals of like energies are listed together. Atoms beyond Ne have that basis uncontracted, and SBKJC core potentials, after Huo and Kim (Chem. Phys. Lett. 319, 576). Ionisation from those cores is left out.", "on_G₀W₀'s_levels": "The same sum, on ωB97X-D3(BJ)'s orbitals in that basis, with their binding energies from PySCF's G₀W₀ (density-fitted, by analytic continuation), and with no level moved. Each estimates a band of the photoelectron spectrum, without spin–orbit coupling, though beyond about 20 eV a real band often breaks up into satellites. Levels that DFT puts deeper than 40 eV only keep DFT's energies, and are marked so. A level's make-up is Löwdin's, in the free atoms' orbitals.", "dipole_and_polarisability": "ωB97M-V without its VV10 term, in PySCF, with all electrons in x2c-TZVPPall and diffuse functions. The polarisability is the electronic part alone, from the dipole in small static fields."}, "checks_against_measurements": ["On 1 measured peak cross section of a transition metal's compound, BEB on Hartree–Fock's levels is off by 0.30 Å² (2.0%), but that is too few to judge. BEB on G₀W₀'s levels is off by 9.7%.", "The rates, and the cross sections away from the peak, aren't checked.", "On 23 measured first photoelectron bands of transition metals' compounds (mostly closed shells), G₀W₀ is off by a mean of 0.25 eV (2.6%) and at most 0.7 eV, which passes the limit of 5% that was set beforehand. Their deeper levels aren't checked.", "On 16 measured polarisabilities (of hydrides, halides, three metallocenes and OsO4), ωB97M-V is off by a mean of 0.31 Å³ (3.6%), which passes the limit of 6% that was set beforehand, as do its trends. It had no case like this one, so this counts as unchecked."], "doubts": ["Some of these results are doubtful; see the notes after them."], "vertical_ionisation_energy_eV": {"ωB97M-V": 9.08, "PBE0-D3(BJ)": 9.22, "r²SCAN-D4": 9.42, "B2GP-PLYP-D3(BJ)": 10.08}, "Hartree–Fock_orbitals_[binding_eV,kinetic_eV,electrons]": [[11.5, 66.5, 2], [11.8, 122.0, 2], [12.0, 130.5, 4, "moved to the ionisation energy"], [16.5, 88.0, 6], [17.3, 60.4, 8], [18.0, 70.0, 4], [18.2, 57.3, 8], [18.5, 57.9, 4], [18.7, 59.6, 2], [18.9, 51.2, 6], [20.0, 58.7, 2], [20.8, 74.2, 4], [21.0, 61.8, 2], [22.7, 70.9, 8], [23.9, 58.0, 2], [24.9, 72.7, 2], [42.1, 78.0, 10], [43.0, 105.6, 4], [45.4, 92.1, 2], [68.2, 93.2, 6], [106.0, 51.0, 2], [310.5, 436.2, 12], [563.1, 794.4, 10], [715.3, 1013.3, 6]], "BEB_cross_section_Å²": {"10 eV": 0.105, "12 eV": 0.38, "15 eV": 0.999, "20 eV": 2.74, "30 eV": 8.66, "50 eV": 15.3, "70 eV": 18.2, "100 eV": 19.4, "200 eV": 17.7, "500 eV": 11.6, "1000 eV": 7.39}, "its_peak": {"eV": 110, "Å²": 19.5}, "BEB_rate_coefficient_for_Maxwellian_electrons_m³_per_s": {"kT = 2 eV": {"value": 2e-16, "with_the_methods'_highest_and_lowest_ionisation_energies": [1.3e-16, 2e-16]}, "kT = 3 eV": {"value": 1.6e-15, "with_the_methods'_highest_and_lowest_ionisation_energies": [1.3e-15, 1.6e-15]}, "kT = 5 eV": {"value": 1.2e-14, "with_the_methods'_highest_and_lowest_ionisation_energies": [1.1e-14, 1.2e-14]}, "kT = 10 eV": {"value": 8.5e-14, "with_the_methods'_highest_and_lowest_ionisation_energies": [8.1e-14, 8.5e-14]}}, "on_G₀W₀'s_levels": {"G₀W₀_levels_[binding_eV,kinetic_eV,electrons,make-up]": [[9.1, 124.7, 4, "74% Mn 3d"], [9.5, 119.3, 2, "71% Mn 3d, 21% O 2p"], [10.5, 76.9, 2, "37% F 2p, 26% C 2p"], [14.3, 93.0, 4, "94% F 2p"], [14.5, 90.3, 2, "89% F 2p"], [15.3, 71.0, 6, "48% F 2p"], [15.4, 63.4, 2, "31% O 2p, 26% C 2s"], [15.6, 68.5, 2, "28% Mn 3d, 26% C 2s"], [15.6, 71.6, 2, "56% F 2p"], [16.5, 58.0, 10, "64% O 2p, 26% C 2p"], [17.0, 52.8, 10, "57% O 2p, 34% C 2p"], [17.5, 56.4, 2, "40% O 2p, 29% C 2p"], [18.3, 61.9, 2, "36% O 2p, 26% F 2p"], [18.8, 75.4, 4, "71% F 2p"], [19.6, 70.9, 8, "53% O 2p, 20% O 2s"], [20.7, 55.8, 2, "27% C 2s, 20% C 2p"], [22.1, 75.7, 2, "47% F 2p, 23% C 2s"], [35.6, 79.5, 10, "56% O 2s"], [36.7, 105.1, 4, "82% F 2s"], [39.4, 90.3, 2, "70% F 2s"], [59.1, 93.0, 6, "98% Mn 3p", "DFT's"], [91.7, 50.8, 2, "94% Mn 3s", "DFT's"], [284.1, 435.5, 12, "99% C 1s", "DFT's"], [526.1, 793.7, 10, "100% O 1s", "DFT's"], [673.9, 1012.8, 6, "100% F 1s", "DFT's"]], "BEB_cross_section_Å²": {"10 eV": 0.13, "12 eV": 0.593, "15 eV": 1.35, "20 eV": 4.6, "30 eV": 11.8, "50 eV": 19.3, "70 eV": 22.2, "100 eV": 23.3, "200 eV": 20.8, "500 eV": 13.4, "1000 eV": 8.48}, "its_peak": {"eV": 103, "Å²": 23.3}, "BEB_rate_coefficient_for_Maxwellian_electrons_m³_per_s": {"kT = 2 eV": 3e-16, "kT = 3 eV": 2.5e-15, "kT = 5 eV": 1.8e-14, "kT = 10 eV": 1.2e-13}, "agreement": "Its first level, at 9.13 eV, is 1% above ωB97M-V's vertical ionisation energy. Its peak is 20% above that on Hartree–Fock's levels, and its rate at kT = 3 eV is 51% above theirs."}, "in_ωB97M-V": {"dipole_moment_D": 3.74, "mean_polarisability_Å³": 17.0}, "atoms_in_ωB97X-D3(BJ)_Å": "Mn 0.000 0.000 0.000; F -0.769 2.764 -0.495; C -1.357 1.563 -0.173; F -2.063 1.833 0.971; F -2.316 1.390 -1.136; C -1.118 -1.040 -1.087; O -1.794 -1.673 -1.742; C 0.979 1.175 1.084; O 1.562 1.892 1.742; C 1.260 -1.351 0.157; O 2.043 -2.173 0.255; C 0.805 0.714 -1.535; O 1.279 1.148 -2.470; C -0.959 -0.585 1.501; O -1.545 -0.943 2.404", "notes_on_the_results": {"doubts": ["The double hybrid lies 0.66 eV outside the other functionals' range for the vertical ionisation energy. Either side may be wrong, as where one determinant describes a species badly."]}, "run_times": ["ωB97X-D3(BJ) relaxations of a neutral species, with its vibrations, and its single points in four functionals and with spin–orbit coupling, and its ions at that structure, its Hartree–Fock orbitals and its dipole in small fields, in PySCF (15 atoms): 1,603 s on 16 vCPUs (Intel Xeon).", "ωB97X-D3(BJ) single points of a neutral and its cation, with the neutral's Hartree–Fock orbitals and G0W0 levels, in PySCF (15 atoms): 541 s on 16 vCPUs (AMD EPYC)."]}